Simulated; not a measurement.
{"formula": "WIr3", "space_group": "P6_3/mmc", "property": "a calculation that gave no result", "of": {"calculation": "a core-hole calculation", "settings": {"element": "W"}}, "method": {"name": "a core-hole calculation, for the crystal as relaxed in r²SCAN", "program": "VASP 6.6.1"}, "structure": {"cell": {"a": 5.507, "c": 4.399}, "sites": [["W", "2c", "1/3", "2/3", 0.25], ["Ir", "6h", 0.8336, 0.6672, 0.25]], "relaxed_in": "r²SCAN", "starting_structure": "a measured one from the Crystallography Open Database"}, "ground_state": {"method": "r²SCAN", "program": "our DFT code", "energy_above_hull_meV_per_atom": 0, "magnetic_order": "none"}, "notes_on_the_results": {"notes": ["The electrons did not reach self-consistency."]}, "run_times": {"this_calculation": ["VASP, r²SCAN ground state with its core levels (8 atoms, 891 k-points): 45 s on 16 vCPUs (AMD EPYC).", "VASP, r²SCAN ΔSCF core-level binding energy from a ground state and a core-hole run, with its SCF unconverged (48 atoms, 4×4×4 k-mesh): 72 min on 16 vCPUs (AMD EPYC).", "Together these used 19 vCPU-hours."]}}